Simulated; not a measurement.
{"formula": "Sr3CoTi2O9", "space_group": "P-3m1", "property": "lattice thermal conductivity", "of": {"temperature_K": 300}, "method": {"name": "the phonons' Boltzmann equation with three-phonon, four-phonon and isotope scattering but none by spins, and wave-like tunnelling between branches, on forces from r²SCAN+U", "program": "The DFT code, phono3py 4.13 and FourPhonon 1.3, with our own scripts for the force constants", "known_error": "Our test against measurement left out runs that failed such a check."}, "notes": ["The crystal is taken as perfectly ordered, and any mixing of its elements on one kind of site, as in a solid solution, would usually lower the conductivity, and greatly if their masses differ widely.", "An element's sites are numbered in the order in which the structure lists them.", "Wavevectors q are in the reciprocal axes of the conventional cell.", "The remaining notes are on the crystal's structure and ground state.", "In our tests on oxides, the gap in r²SCAN with a U missed measured ones by 0.5 eV on average, and was about as often too wide as too narrow.", "r²SCAN+U can choose the wrong magnetic order, or give one to a crystal that really has none."], "caution": "Some of these results are doubtful; see the notes after them.", "structure": {"cell": {"a": 5.451, "c": 6.68}, "sites": [["Sr", "1a", 0, 0, 0], ["Sr", "2d", "1/3", "2/3", 0.3374], ["Co", "1b", 0, 0, 0.5], ["Ti", "2d", "1/3", "2/3", 0.829], ["O", "3e", 0.5, 0, 0], ["O", "6i", 0.1631, 0.8369, 0.6624]], "relaxed_in": "r²SCAN+U (U = 2.3 eV on Co and 1.4 eV on Ti)", "starting_structure": "a calculated one from the Alexandria database"}, "values": {"conductivity_W_per_m_K": null}, "ground_state": {"method": "r²SCAN+U", "program": "dft", "energy_above_hull_meV_per_atom": 24, "magnetic_order": "antiferromagnetic"}, "notes_on_the_results": {"notes": ["Those differ slightly, which adds to the error of any difference between the runs, and can by itself fail a check.", "The conductivity isn't settled, since the fitted force constants miss the cubic forces by 34.9%, where the limit is 25%. That is a failure of the fit, which in a magnet or a metal can come of the electrons changing their state as the atoms move.", "The solution itself came to 5.37 W/(m K), as a mean over directions. That and the figures below may be far off, and count as no values. The force constants were fitted to the forces in 44 randomly displaced supercells, with Born charges found by perturbation theory with PBEsol+U, on the crystal as relaxed in that, with a U of 3.32 eV on Co.", "By direction, the solution came to 5.40 W/(m K) in the plane of a and b, and 5.33 along c.", "The forces are those of the antiferromagnetic state that was calculated, at 0 K. Its spins or orbitals then have less symmetry than the crystal, so the fit averages the force constants over their domains, and misses the harmonic forces by 4.6%. Heat that the spins carry is left out, and so is their scattering of phonons. That scattering would lower the lattice's part, above all where the spins are disordered. In our test at 300 K, MnF₂, MnO and MnTe, and NiO and Fe₂O₃ with a U, came out at 0.7 to 1.4 times their measured conductivities, but Cr₂O₃ at 3.4 times.", "The heat capacity is 2.90 MJ/(m³ K). In displacements as large as classical thermal motion's, the cubic forces are 14% of the harmonic ones. The strongest bonds set that figure, which says little of a loosely held atom. Over all the modes, most of which carry little heat, the phonons' widths are on average 3.7% of their frequencies. Four-phonon collisions make 12% of the scattering of those that carry the heat.", "Half of the heat is carried by phonons below 127 cm⁻¹, and nine tenths below 339, in a spectrum that reaches 828. Half is carried by free paths of over 4.7 nm, in modes that hold 3.6% of the heat capacity. Half is carried by phonons that are faster than 3.7 km/s, and half by those that live longer than 1.3 ps. These medians follow whichever modes still carry the heat, so more scattering can raise them.", "By frequency, in steps of 50 cm⁻¹ from zero, the shares of the heat are 13, 28, 15, 18, 9, 5, 4 and 5%, with 4% above 400. By branch, counted from the lowest at each wavevector, the first 6 carry 12, 16, 17, 1, 2 and 2%, and the other 39 together 51%.", "These are the 8 modes with the largest shares of the heat on this mesh of 567 wavevectors, each with its number of equivalent wavevectors, its frequency, speed and lifetime, and their joint share: branch 3 at q = (1/9, 0, 0), ×6, 61 cm⁻¹, 7.4 km/s, 9.0 ps, 5.5%; branch 2 at q = (1/9, 0, 0), ×6, 35 cm⁻¹, 4.3 km/s, 14 ps, 2.9%; branch 3 at q = (0, 0, 1/7), ×2, 57 cm⁻¹, 7.6 km/s, 13 ps, 2.7%; branch 3 at q = (1/9, 0, 1/7), ×6, 81 cm⁻¹, 6.8 km/s, 5.7 ps, 2.4%; branch 2 at q = (0, 1/9, 1/7), ×6, 49 cm⁻¹, 4.2 km/s, 13 ps, 2.2%; branch 1 at q = (1/9, 0, 0), ×6, 33 cm⁻¹, 4.2 km/s, 11 ps, 2.0%; branch 1 at q = (0, 1/9, 1/7), ×6, 48 cm⁻¹, 4.2 km/s, 12 ps, 1.9%; branch 2 at q = (1/9, 0, 1/7), ×6, 48 cm⁻¹, 4.3 km/s, 11 ps, 1.9%. The modes nearest Γ also stand for the longer waves that the mesh misses, so their shares, and those of the lowest frequencies, depend on the mesh.", "It would be 12% higher without four-phonon scattering, the same with one isotope of each element, and 1% lower by relaxation times, which treat every collision as resisting the flow. Tunnelling between modes gives 22% of it, or 1.2 W/(m K), which is left out of the shares of the heat above. Our own correction for the longest sound waves, which phono3py's mesh samples poorly, gives 8% of the conductivity. In grains of 100 nm, whose walls scatter every phonon, it is 4.76 W/(m K), or 89% as much. That includes 1.2 W/(m K) of tunnelling, which was calculated again with the walls' scattering added to the modes' widths. Of the heat in those grains, tunnelling aside, half is carried below 150 cm⁻¹ and nine tenths below 355, and the lowest three branches carry 37%. With tunnelling, the conductivity within such a grain is 4.79 W/(m K) along a, 4.79 along b and 4.68 along c. Tunnelling isn't calculated again for the mean values without four-phonon scattering and with one isotope of each element, but is held at 1.2 W/(m K).", "By the fitted force constants, the lowest optical mode at Γ is 119 cm⁻¹, moving the atoms mostly along c, with 89% of its kinetic energy on Sr (63% on Sr1 and 26% on Sr2); and the lowest mode of the waves that double the cell, at A, is 59 cm⁻¹, with 99% of its kinetic energy on O (60% on O2 and 39% on O1). A mode can be low because its atoms are heavy, so these shares needn't show which atom is held most loosely.", "A separate calculation of its harmonic spectrum, by frozen waves, found no imaginary mode at its own wavevectors."]}, "run_times": {"this_property": ["Drawing of randomly displaced supercells: 3 s on 4 vCPUs (AMD EPYC).", "r²SCAN+U single point, 43 runs (spin-polarised): from 82 s (90 atoms, 6 k-points) to 19 min (150 atoms, 9 k-points) on 16 vCPUs (AMD EPYC), summing to 4.2 h.", "r²SCAN+U single point, with its SCF unconverged, 5 runs (spin-polarised): from 13 min (120 atoms, 4 k-points) to 2.0 h (150 atoms, 2×2×2 k-mesh) on 16 vCPUs (AMD EPYC), summing to 3.8 h.", "r²SCAN+U single point, 5 runs (spin-polarised): from 48 min (120 atoms, 4 k-points) to 2.5 h (150 atoms, 2×2×2 k-mesh) on 32 vCPUs, summing to 7.5 h.", "PBEsol+U single point, 3 runs (30 atoms, spin-polarised): from 19 s (36 k-points) to 41 s (144 k-points) on 16 vCPUs (AMD EPYC), summing to 79 s.", "PBEsol+U search for the lowest filling of the orbitals (30 atoms, 8 k-points, spin-polarised, light settings): 2.2 min on 4 vCPUs (AMD EPYC).", "PBEsol+U relaxation, 2 runs (30 atoms, spin-polarised): 41 s (120 k-points, 2 steps) and 71 s (64 k-points, 7 steps) on 16 vCPUs (AMD EPYC).", "PBEsol+U single point with band energies, 2 runs (30 atoms, 120 k-points, spin-polarised): 59 s (bands at 67 k-points) and 94 s (bands at 239 k-points) on 16 vCPUs (AMD EPYC).", "PBEsol+U DFPT permittivity and Born charges with their ground state (30 atoms, 120 k-points, further k-points of its own for the field's response, spin-polarised): 10 min on 16 vCPUs (AMD EPYC).", "phono3py and FourPhonon, phonon Boltzmann transport with three-phonon scattering and randomly sampled four-phonon processes, after a fit of force constants to given forces (15 atoms, 567 three-phonon q-points): 5.5 min on 16 vCPUs (AMD EPYC).", "Together these used 372 vCPU-hours."]}}